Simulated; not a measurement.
{"material": "amorphous Al₄₀Mg₃₁Si₂₉ oxide", "family": "silicate glasses and oxynitrides", "design": {"base": "Si", "second": "Mg", "second_percent": 31, "third": "Al", "third_percent": 40, "fourth": null, "fourth_percent": 0, "nitrogen": 0}, "nominal_atomic_percent": {"Al": 16.06, "Mg": 12.45, "O": 59.84, "Si": 11.65}, "method": "One cell of this glass, which learned potentials quenched from the melt and DFT then relaxed. One cell's values scatter about the glass's. Springs kept the hot anions from pairing. So fast a quench leaves more disorder than a real glass has, and the composition may really crystallise or unmix. VASP then calculated the cells in r²SCAN+rVV10 at one k-point, without spin. A cell counts as relaxed if no force is over 0.15 eV/Å. A learned potential proposes how the ions follow a strain or a field, and directions in which it slides are pinned. That can leave one cell's modulus a fifth too high. The moduli are Voigt's averages, an upper bound. Neighbours are counted within 1.32 times the cation's usual distance to its three nearest anions, and their means are over the cations. The mean bond length averages each kind of bond's median. The formation energy is from the elements' crystals and molecules, whose runs had their own cutoff and k-meshes, with no correction. The electrons' responses are plain r²SCAN's. The spectrum is of independent electrons on a finer mesh, with the empty bands raised by HSE06's shift. Tauc's line is fitted where α is 30,000 to 200,000 per cm, and no gap is given where it ends well below the cells' lowest transitions. The index is at 633 nm, from ε∞ in a finite field, with that spectrum's dispersion.", "check_against_measurements": {"summary": "Against measurements on dense films and bulk glasses of oxides and oxynitrides, this method's mean error, and its root-mean-square error in a change, were: density 1% low and 5% (45 cases); Young's modulus 18% low and 21% (29 cases); index 1% high and 3% (34 cases); dielectric constant κ 3% low and 37% (76 cases); Tauc gap 13% low and 23% (31 cases, and 1 with no value). Over amorphous materials of all sorts, they were 1% high and 2% for 50 bond lengths, and 1% high and 13% for 53 coordination numbers. No formation energy or thermal conductivity was compared.", "properties": {"density": {"bar": "met", "least_change_taken_as_resolved": "12%"}, "Young's modulus": {"bar": "missed, with an error in a change of 21% (23% among films), against a bar of 11% and 64% for predicting no change", "least_change_taken_as_resolved": "26%"}, "refractive index": {"bar": "missed, with an error in a change of 4.1% among films, against a bar of 3.5% and 19% for predicting no change", "least_change_taken_as_resolved": "7%"}, "dielectric constant κ": {"bar": "missed, with an error in a change of 37% (45% among films), against a bar of 15% and 90% for predicting no change", "least_change_taken_as_resolved": "57%"}, "Tauc gap": {"bar": "missed, with an error in a change of 23%, against a bar of 9% and 39% for predicting no change", "least_change_taken_as_resolved": "26%"}, "mean bond length": {"bar": "missed, with an error in a change of 2.7% among films, against a bar of 2% and 22% for predicting no change", "least_change_taken_as_resolved": "4%"}, "mean coordination number": {"bar": "missed, with an error in a change of 13% (15% among films), against a bar of 10% and 69% for predicting no change", "least_change_taken_as_resolved": "17%"}}}, "atoms_in_the_cell": {"Al": 16, "Mg": 12, "O": 60, "Si": 12}, "density_g_per_cm3": 2.853, "youngs_modulus_gpa": 111.803, "mean_coordination": 4.5, "mean_bond_length_angstrom": 1.832, "formation_energy_ev_per_atom": -3.092, "static_dielectric_constant": 7.313, "refractive_index": 1.608, "tauc_gap_ev": 5.772, "bulk_modulus_gpa": 94.127, "shear_modulus_gpa": 42.934, "electronic_dielectric_constant": 2.55, "hse06_gap_between_levels_at_gamma_ev": 5.316, "failures": [], "structure_from_the_learned_potential": {"cubic_cell_side_angstrom": 10.579, "positions_angstrom": {"Al": [[4.317, 6.774, 7.505], [6.494, 6.628, 2.327], [0.327, 9.239, 9.52], [8.539, 0.879, 3.544], [5.358, 9.452, 7.556], [5.503, 1.407, 2.073], [9.091, 0.977, 0.355], [8.69, 10.024, 5.896], [9.133, 7.283, 7.638], [10.277, 3.122, 3.72], [4.061, 6.139, 0.999], [2.454, 9.362, 4.171], [6.364, 7.823, 9.97], [2.049, 4.05, 5.327], [9.279, 6.101, 2.106], [8.196, 5.687, 9.525]], "Mg": [[2.578, 3.058, 0.258], [9.184, 3.904, 6.958], [4.213, 1.518, 8.12], [8.323, 7.792, 4.49], [7.238, 2.835, 9.924], [0.901, 0.858, 5.473], [5.418, 4.117, 6.029], [1.125, 6.414, 7.776], [5.608, 0.589, 4.783], [7.795, 9.409, 2.08], [9.758, 1.2, 8.17], [0.809, 10.557, 2.112]], "O": [[1.819, 9.392, 5.811], [4.802, 5.109, 7.857], [1.879, 4.659, 7.214], [2.744, 7.606, 7.591], [1.611, 2.987, 3.862], [0.936, 9.124, 0.582], [8.629, 9.685, 4.146], [4.886, 6.893, 5.879], [5.658, 6.892, 0.712], [9.8, 0.025, 9.691], [0.215, 6.776, 1.593], [8.954, 5.489, 7.996], [1.977, 1.574, 1.563], [3.509, 3.445, 2.326], [10.38, 6.681, 6.324], [7.944, 2.064, 8.067], [10.154, 4.183, 5.207], [7.841, 7.364, 9.218], [9.297, 0.25, 1.907], [5.863, 0.054, 8.715], [1.544, 5.648, 4.639], [1.538, 9.888, 8.465], [6.349, 2.915, 1.567], [4.283, 1.414, 3.383], [7.562, 0.908, 5.664], [8.322, 8.383, 6.488], [1.449, 8.701, 2.937], [8.054, 7.486, 1.99], [4.89, 0.689, 0.596], [5.866, 3.775, 3.898], [6.609, 9.278, 0.319], [5.322, 2.796, 9.181], [10.49, 7.743, 8.7], [9.14, 5.271, 0.336], [5.284, 7.935, 8.505], [5.431, 1.953, 6.502], [6.736, 0.464, 2.983], [4.72, 5.714, 2.636], [2.004, 2.39, 6.306], [5.82, 9.367, 5.845], [9.503, 6.385, 3.921], [1.029, 4.132, 10.544], [10.164, 4.178, 2.273], [4.084, 8.818, 4.063], [2.068, 0.483, 3.822], [8.294, 2.735, 3.383], [10.04, 0.173, 6.626], [6.705, 4.777, 9.706], [10.139, 1.416, 4.125], [6.403, 7.577, 3.887], [0.029, 2.904, 7.958], [3.771, 10.141, 7.354], [9.288, 2.714, 0.157], [7.525, 5.157, 2.479], [4.034, 4.823, 10.4], [2.765, 7.22, 1.046], [3.779, 4.303, 4.916], [7.331, 3.648, 6.218], [7.387, 1.046, 0.024], [2.629, 2.504, 8.862]], "Si": [[7.101, 3.634, 2.806], [1.358, 7.841, 1.535], [2.648, 1.919, 3.024], [5.246, 8.113, 4.898], [1.616, 3.105, 7.752], [5.152, 4.376, 9.3], [10.199, 4.016, 0.631], [0.0, 5.81, 4.982], [4.366, 4.302, 3.398], [2.398, 9.242, 7.314], [7.078, 2.119, 6.693], [6.116, 0.123, 10.311]]}}, "structure_relaxed_by_dft": {"cubic_cell_side_angstrom": 10.555, "positions_angstrom": {"Al": [[4.306, 6.751, 7.486], [6.482, 6.616, 2.306], [0.336, 9.228, 9.504], [8.514, 0.877, 3.54], [5.366, 9.425, 7.523], [5.482, 1.412, 2.066], [9.07, 0.974, 0.36], [8.657, 9.999, 5.883], [9.114, 7.278, 7.628], [10.255, 3.108, 3.713], [4.056, 6.119, 0.999], [2.432, 9.331, 4.167], [6.349, 7.811, 9.942], [2.043, 4.041, 5.319], [9.252, 6.086, 2.098], [8.18, 5.689, 9.506]], "Mg": [[2.582, 3.041, 0.259], [9.167, 3.902, 6.947], [4.205, 1.499, 8.099], [8.298, 7.769, 4.49], [7.23, 2.832, 9.909], [0.9, 0.844, 5.47], [5.406, 4.109, 6.015], [1.115, 6.392, 7.776], [5.587, 0.61, 4.773], [7.766, 9.384, 2.081], [9.734, 1.194, 8.151], [0.795, 10.529, 2.126]], "O": [[1.801, 9.372, 5.804], [4.783, 5.085, 7.828], [1.872, 4.647, 7.199], [2.734, 7.585, 7.583], [1.604, 2.977, 3.862], [0.939, 9.106, 0.589], [8.597, 9.657, 4.135], [4.873, 6.88, 5.861], [5.647, 6.864, 0.695], [9.771, 0.022, 9.671], [0.218, 6.742, 1.58], [8.947, 5.483, 7.983], [1.947, 1.574, 1.558], [3.494, 3.44, 2.312], [10.362, 6.678, 6.311], [7.928, 2.061, 8.051], [10.143, 4.175, 5.198], [7.836, 7.368, 9.198], [9.27, 0.246, 1.909], [5.855, 0.053, 8.688], [1.552, 5.64, 4.618], [1.548, 9.885, 8.459], [6.336, 2.915, 1.552], [4.267, 1.422, 3.381], [7.55, 0.916, 5.639], [8.29, 8.362, 6.48], [1.415, 8.665, 2.95], [8.041, 7.473, 1.96], [4.861, 0.701, 0.592], [5.857, 3.757, 3.891], [6.573, 9.258, 0.329], [5.322, 2.778, 9.151], [10.475, 7.732, 8.687], [9.12, 5.258, 0.338], [5.281, 7.91, 8.474], [5.414, 1.95, 6.48], [6.716, 0.479, 2.98], [4.723, 5.702, 2.633], [2.002, 2.376, 6.293], [5.815, 9.352, 5.807], [9.478, 6.371, 3.907], [1.039, 4.125, 10.504], [10.149, 4.163, 2.269], [4.061, 8.793, 4.04], [2.06, 0.472, 3.81], [8.284, 2.73, 3.381], [10.011, 0.162, 6.614], [6.694, 4.772, 9.677], [10.123, 1.398, 4.115], [6.39, 7.563, 3.86], [0.026, 2.894, 7.943], [3.776, 10.107, 7.319], [9.272, 2.706, 0.158], [7.518, 5.151, 2.475], [4.025, 4.806, 10.373], [2.766, 7.206, 1.058], [3.77, 4.282, 4.91], [7.317, 3.657, 6.206], [7.369, 1.042, 0.027], [2.632, 2.489, 8.849]], "Si": [[7.093, 3.628, 2.796], [1.352, 7.819, 1.539], [2.633, 1.913, 3.018], [5.23, 8.096, 4.87], [1.616, 3.091, 7.743], [5.143, 4.36, 9.271], [10.186, 4.009, 0.627], [0.007, 5.806, 4.966], [4.355, 4.291, 3.392], [2.395, 9.221, 7.304], [7.062, 2.123, 6.676], [6.091, 0.127, 10.288]]}}, "run_times": ["melt and quench on the learned potential PET-MAD-S 1.6 (with VASP's single points, to correct its pressure), 6 runs (97 to 102 atoms): 5,913 to 6,543 s each on 4 vCPUs (AMD EPYC).", "r²SCAN+rVV10 relaxation in VASP, 6 runs (97 to 102 atoms): 182 to 314 s each on 16 vCPUs (AMD EPYC, Intel Xeon).", "r²SCAN response to a field in VASP, 4 runs (99 to 102 atoms): 559 to 872 s each on 16 vCPUs (AMD EPYC, Intel Xeon).", "r²SCAN+rVV10 force constants in VASP, 4 runs (99 to 102 atoms): 455 to 655 s each on 16 vCPUs (AMD EPYC).", "r²SCAN+rVV10 elastic constants in VASP, 6 runs (97 to 102 atoms): 615 to 1,594 s each on 16 vCPUs (AMD EPYC, Intel Xeon).", "HSE06 levels in VASP, 4 runs (99 to 102 atoms): 90 to 162 s each on 16 vCPUs (AMD EPYC, Intel Xeon).", "r²SCAN optical spectrum in VASP, 4 runs (99 to 102 atoms): 296 to 565 s each on 16 vCPUs (AMD EPYC, Intel Xeon)."]}